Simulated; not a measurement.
{"formula": "LaAuOTe", "space_group": "Cmme", "property": "infrared spectrum", "method": {"name": "r²SCAN, from the harmonic vibrations at Γ and the Born charges", "program": "dft", "known_error": "In our tests of r²SCAN on 200 measured infrared and Raman lines of 41 crystals, half of the frequencies were within 1.6% and nine in ten within 7%, soft ones worst, but no intensity was compared with a measurement."}, "notes": ["By symmetry, the optical modes are 2Ag + B1g + 3B2g + 3B3g, seen in Raman spectra alone; 4B1u + 3B2u + 4B3u, seen in infrared spectra alone; and Au, seen in neither.", "Only a few kinds of bond are examined in naming a mode's motion, so it may also stretch others.", "The lines are at their harmonic, transverse frequencies. Stability away from Γ wasn't calculated. Intensities are areas, averaged over directions and for a mole of the formula as it's written. A relative one has the largest as 100, and is null where symmetry forbids the line. Brackets give the direction of the field that is absorbed. Only the main shares of the kinetic energy are given.", "The values leave out spin–orbit coupling.", "The remaining notes are on the crystal's structure and ground state.", "With spin–orbit coupling a gap in r²SCAN is usually too narrow, so it needn't be nearer the real one than the gap without."], "caution": "The crystal's structure or ground state is in some doubt; see the notes after the results.", "structure": {"cell": {"a": 5.969, "b": 6.017, "c": 10.331}, "sites": [["La", "4g", 0, 0.25, 0.3872], ["Au", "4e", 0.25, 0.25, 0], ["O", "4b", 0.25, 0, 0.5], ["Te", "4g", 0, 0.25, 0.7881]], "relaxed_in": "r²SCAN", "starting_structure": "a calculated one from the Open Quantum Materials Database"}, "values": {"infrared_active_lines": 11, "strongest_line_cm-1": 403, "its_intensity_km_per_mol": 1139, "total_intensity_km_per_mol": 2941, "highest_polar_longitudinal_frequency_cm-1": 496, "lines": [{"frequency_cm-1": 32, "symmetry": "B2u (∥ b)", "relative_intensity": 0, "raman_active": false, "kinetic_energy": "Au 58%, La 26%"}, {"frequency_cm-1": 34, "symmetry": "B3u (∥ a)", "relative_intensity": 0, "raman_active": false, "kinetic_energy": "Au 71%, La 22%"}, {"frequency_cm-1": 49, "symmetry": "B1u (∥ c)", "relative_intensity": 0, "raman_active": false, "kinetic_energy": "Au 84%"}, {"frequency_cm-1": 56, "symmetry": "B3g", "relative_intensity": null, "raman_active": true, "kinetic_energy": "Te 94%"}, {"frequency_cm-1": 72, "symmetry": "B3u (∥ a)", "relative_intensity": 2, "raman_active": false, "kinetic_energy": "La 39%, Au 33%, Te 25%"}, {"frequency_cm-1": 72, "symmetry": "Au", "relative_intensity": null, "raman_active": false, "kinetic_energy": "Au 100%"}, {"frequency_cm-1": 76, "symmetry": "B1u (∥ c)", "relative_intensity": 4, "raman_active": false, "kinetic_energy": "La 54%, Au 25%, Te 18%"}, {"frequency_cm-1": 79, "symmetry": "B2u (∥ b)", "relative_intensity": 4, "raman_active": false, "kinetic_energy": "Te 60%, La 36%"}, {"frequency_cm-1": 103, "symmetry": "B2g", "relative_intensity": null, "raman_active": true, "kinetic_energy": "Te 75%, La 25%"}, {"frequency_cm-1": 122, "symmetry": "B3g", "relative_intensity": null, "raman_active": true, "kinetic_energy": "La 94%"}, {"frequency_cm-1": 129, "symmetry": "B2g", "relative_intensity": null, "raman_active": true, "kinetic_energy": "La 75%, Te 25%"}, {"frequency_cm-1": 146, "symmetry": "B3u (∥ a)", "relative_intensity": 5, "raman_active": false, "kinetic_energy": "Au 55%, Te 43%"}, {"frequency_cm-1": 155, "symmetry": "Ag", "relative_intensity": null, "raman_active": true, "kinetic_energy": "Te 79%, La 21%"}, {"frequency_cm-1": 177, "symmetry": "Ag", "relative_intensity": null, "raman_active": true, "kinetic_energy": "La 79%, Te 21%"}, {"frequency_cm-1": 185, "symmetry": "B1u (∥ c)", "relative_intensity": 7, "raman_active": false, "kinetic_energy": "Au 49%, Te 49%"}, {"frequency_cm-1": 260, "symmetry": "B2u (∥ b)", "relative_intensity": 69, "raman_active": false, "kinetic_energy": "O 90%", "motion": "stretches La–O"}, {"frequency_cm-1": 271, "symmetry": "B3u (∥ a)", "relative_intensity": 67, "raman_active": false, "kinetic_energy": "O 91%", "motion": "stretches La–O"}, {"frequency_cm-1": 292, "symmetry": "B1g", "relative_intensity": null, "raman_active": true, "kinetic_energy": "O 100%", "motion": "stretches La–O"}, {"frequency_cm-1": 377, "symmetry": "B2g", "relative_intensity": null, "raman_active": true, "kinetic_energy": "O 100%", "motion": "stretches La–O"}, {"frequency_cm-1": 387, "symmetry": "B3g", "relative_intensity": null, "raman_active": true, "kinetic_energy": "O 100%", "motion": "stretches La–O"}, {"frequency_cm-1": 403, "symmetry": "B1u (∥ c)", "relative_intensity": 100, "raman_active": false, "kinetic_energy": "O 92%", "motion": "stretches La–O"}]}, "ground_state": {"method": "r²SCAN", "program": "dft", "energy_above_hull_meV_per_atom": 51, "magnetic_order": "none"}, "notes_on_the_results": {"notes": ["The Born charges, as means over directions and each element's atoms, are 4.85 for La, 0.72 for Au, −3.55 for O and −2.02 for Te. A line's dipole needn't follow from the mean Born charges, since their principal values run from 0.17 to 1.28 for Au.", "The remaining notes are on the crystal's structure and ground state.", "Without spin–orbit coupling, a narrow gap in r²SCAN of a compound of Sb, Te, Hg or Tl can be too wide as well as too narrow."]}, "run_times": {"this_property": ["r²SCAN DFPT Γ-point phonons, permittivity and Born charges with their ground state (8 atoms, 144 k-points, further k-points of its own for the field's response): 30 s on 16 vCPUs (AMD EPYC)."]}}